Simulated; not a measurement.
{"formula": "FeZn4", "space_group": "I4/m", "property": "magnetocrystalline anisotropy and orbital moments", "method": {"name": "r²SCAN with spin–orbit coupling, in the projected form, by second variation, summed by tetrahedra", "program": "dft", "known_error": "On 20 ferromagnetic metals in our tests, given their measured structures and orders, it had the measured easy direction for 16 and the anisotropy constant within a factor of two for 10, but another order can reverse its sign. r²SCAN has no unique form for spins that can tilt. On 60 random magnets with small cells, in the DFT code but with smearing, older PAW data and coarser k-meshes, the spin–orbit part in its multicollinear form, which we trust less, differed from the projected form's by a median of 21%, and had the other sign for 6. In the projected form, second variation came within 10% of self-consistent runs for 56 of the 58 of those that had both."}, "notes": ["The anisotropy is for 0 K, and includes the dipolar energy. We haven't tested the orbital moments against measurements.", "The remaining notes are on the crystal's structure and ground state.", "r²SCAN puts the magnetic metals Cr, Fe and Co too low in energy beside many of their compounds, so one that has been made can seem unstable, most of all where that element is among its competing phases.", "r²SCAN can give a metal moments that are too large, or that the real one lacks, and can choose the wrong order."], "values": {"anisotropy_constant_MJ_per_m3": -0.43, "anisotropy_energy_meV_per_magnetic_atom": -0.18, "easy_plane_at_right_angles_to": "c", "direction_is_clear_of_the_k_point_error": true, "orbital_moments_μB": {"spins along c": {"Fe": 0.053}, "spins along a": {"Fe": 0.058}}}, "structure": {"cell": {"a": 5.952, "c": 3.782}, "sites": [["Fe", "2a", 0, 0, 0], ["Zn", "8h", 0.2059, 0.4007, 0]], "relaxed_in": "r²SCAN", "starting_structure": "a calculated one from the Alexandria database"}, "ground_state": {"method": "r²SCAN", "program": "dft", "energy_above_hull_meV_per_atom": 52, "magnetic_order": "antiferromagnetic"}, "notes_on_the_results": {"notes": ["In the calculated order, spins are parallel out to 3.78 Å, and opposed in all of the Fe–Fe pairs at 4.61 Å and in none at 5.95 Å. The real crystal's pattern can be another.", "Spin–orbit coupling is added to the collinear state by second variation. In r²SCAN the spin moments within atomic spheres are Fe ±2.55 μB.", "The spins lie in the plane at right angles to c. Along c they cost 0.181 meV per magnetic atom more, so K = −0.43 MJ/m³, to within about 0.01 from the k-points and how they are summed.", "In meV per magnetic atom, the energy along a less that along c is made of −0.199 from spin–orbit coupling in second variation with smearing, +0.000 from removing the smearing and +0.018 from the dipolar fields between the atoms (without a sample's shape). Half the change in each element's spin–orbit energy is Fe −0.188, Zn −0.009. That splits what two elements cause together equally between them, and would add up to the first part if second order were exact.", "Orbital moments are means over a site's atoms, projected on orthogonalised (Löwdin) atomic orbitals, in second variation, and positive where parallel to the atom's spin.", "The dipolar part is summed over the spin density of the run without spin–orbit coupling. It leaves out each atom's field on itself, taking an atom to be all the points that lie nearest to it.", "In its projected form, r²SCAN sees the spin density only along the direction that is being tested, so a tilt of the spins away from that direction has no exchange field.", "The finest k-mesh has 3,456 points. The directions' energies are summed on it by tetrahedra, which have no smearing but converge more slowly with the k-mesh. The density, the spin and orbital moments and the elements' shares have a Gaussian smearing of 0.1 eV. The PAW data and the cutoff, of 561 eV, are the defaults of the DFT code."]}, "run_times": {"this_property": ["r²SCAN single point (10 atoms, 432 k-points, spin-polarised): 23 s on 4 vCPUs (Intel Xeon).", "NumPy and SciPy, dipolar sum over the spin density: 5 s on 4 vCPUs (Intel Xeon).", "r²SCAN single point with force-theorem magnetic anisotropy, continued from the converged state (10 atoms, 432 k-points, 3,456-point k-mesh for the non-self-consistent bands, spin-polarised): 6.1 min on 4 vCPUs (Intel Xeon).", "Together these used 26 vCPU-minutes."]}}